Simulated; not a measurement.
{"formula": "La2CoRhO6", "space_group": "C2/m", "property": "relaxed structure and formation energy", "method": {"name": "r²SCAN+U (U = 2.3 eV on Co)", "program": "dft", "known_error": "On oxides and halides with a U in our tests, it missed measured formation enthalpies by 0.03 eV per atom and volumes by 1% on average. Its competing phases and elements may have used any of our builds. Put on one zero, their energies agreed within 0.13 meV per atom in nine of ten, but about one magnetic run in fifty ended in another state."}, "notes": ["A learned potential took the relaxation's first steps, and DFT finished it. No distortion of lower symmetry was looked for, except any that an order of spins or orbitals brings, so the crystal may be unstable against one.", "The hull is built from a list of measured and predicted phases of these elements, in the same method. Most of those were relaxed by a learned potential and then loosely by DFT, which in a few left the potential's cell as it was.", "The energies of the metals with a U, and of O₂, F₂ and Cl₂, each have a shift that is fitted to measured formation enthalpies.", "A label such as O1 counts that element's sites, in the structure's order.", "The formation energy is relative to double hcp La, Co's fitted energy, fcc Rh and O₂'s fitted energy.", "The calculation leaves out spin–orbit coupling, which is strong on Rh, and can change or remove the moments, and with them the order and any gap.", "r²SCAN+U can choose the wrong magnetic order, or give one to a crystal that really has none.", "With a U, an order of the d orbitals can distort a crystal far more than it really does."], "caution": "Some of these results are doubtful; see the notes after them.", "values": {"formation_energy_eV_per_atom": -2.513, "energy_above_hull_meV_per_atom": 10, "band_gap_eV": 0.0, "states_at_fermi_level_per_eV_per_atom": 0.07, "unenhanced_sommerfeld_coefficient_mJ_per_K2_per_mol_of_atoms": 0.18, "density_g_per_cm3": 7.21, "volume_Å3_per_atom": 12.33, "magnetic_order": "ferromagnetic", "kind_of_order_is_decided_in_this_method": false, "net_moment_μB_per_formula_unit": 4.0, "dimensions_of_bonding": 3, "is_polar": false, "nearest_neighbours_Å": {"Rh–O": 1.98, "Co–O": 2.05, "La–O": 2.35}, "neighbours": {"La": "11 O (5 at 2.35 to 2.51 and 6 at 2.81 to 3.17 Å) [1 more O at 3.27 Å]", "Co": "6 O at 2.05 Å [CoO₆ octahedron, angles 85 to 95°]", "Rh": "6 O (4 at 1.98 and 2 at 2.05 Å) [RhO₆ octahedron]", "O1": "1 Rh at 2.05 Å, 1 Co at 2.05 Å (Rh–O–Co 151°) and 3 La (1 at 2.35 and 2 at 2.81 Å)", "O2": "1 Rh at 1.98 Å, 1 Co at 2.05 Å (Rh–O–Co 156°) and 4 La (2 at 2.49 to 2.51 and 2 at 3.08 to 3.17 Å)"}, "shortest_distances_of_other_pairs_Å": {"La–Rh": 3.39, "La–Co": 3.41, "La–La": 3.87, "Co–Rh": 3.94}, "lowest_mixture_of_other_formulas": [{"formula": "LaCoO3", "space_group": "R-3c", "share_of_atoms": 0.5, "formation_energy_eV_per_atom": -2.546, "structure_is_from": "the Materials Project"}, {"formula": "LaRhO3", "space_group": "Pnma", "share_of_atoms": 0.5, "formation_energy_eV_per_atom": -2.478, "structure_is_from": "the Materials Project"}], "energy_above_that_mixture_meV_per_atom": -1}, "structure": {"cell": {"a": 9.662, "b": 5.517, "c": 5.629, "beta": 124.7}, "sites": [["La", "4i", 0.2484, 0, 0.7396], ["Co", "2a", 0, 0, 0], ["Rh", "2d", 0, 0.5, 0.5], ["O", "4i", 0.2513, 0, 0.1607], ["O", "8j", 0.0515, 0.2513, 0.308]], "relaxed_in": "r²SCAN+U (U = 2.3 eV on Co)", "before_relaxation": {"source": "a calculated one from the Alexandria database", "space_group": "R-3", "cell": {"a": 5.652, "c": 13.047}, "sites": [["La", "6c", 0, 0, 0.2489], ["Co", "3a", 0, 0, 0], ["Rh", "3b", 0, 0, 0.5], ["O", "18f", 0.0134, 0.4248, 0.7493]]}}, "notes_on_the_results": {"notes": ["The states at the Fermi level are averaged over about 0.1 eV. Its bands overlap so little that this average may be what gives it most of them, so they and the Sommerfeld coefficient are only rough.", "The crystal's relaxation began in space group R-3 with 10 atoms in the primitive cell, and didn't keep that symmetry.", "Through its 11 O, La shares faces with 4 La, 3 Co and 3 Rh, edges with 2 La, 1 Co and 1 Rh, and corners with 10 La. Through its 6 O, Co shares faces with 6 La, edges with 2 La, and corners with 6 Rh. Through its 6 O, Rh shares faces with 6 La, edges with 2 La, and corners with 6 Co.", "The crystal lies 10 meV per atom above another structure of this formula, one built by analogy with a form of Nd₂NiCoO₆, in space group P2_1/c. That structure has a formation energy of −2.523 eV per atom and 12.4 Å³ per atom, and is listed with 20 atoms in its primitive cell. On its own mesh of k-points, that structure's gap is 0.1 eV in r²SCAN+U (a full calculation may find another magnetic order, and a gap that differs by about 1 eV).", "The magnetic order is undecided, since the lowest states are too close to rank with confidence.", "Occupations of the d shells' natural orbitals, out of 1 for each spin, with U = 2.3 eV on Co: Co, majority 1.00 × 3, 0.98 × 2 and minority 0.98, 0.90, 0.14 × 2, 0.07.", "The electrons with a U may settle in several states, and this is the lowest that a search found in this cell. The orbitals with a U have less symmetry than the starting structure, and the atoms were free to follow.", "Any gap is under 0.05 eV, as the valence and conduction bands touch or nearly do. They are at most 0.03 eV apart.", "The crystal comes out as a metal with its U, which suits insulators: a U favours moments, and an order of charges or orbitals that would open a gap can be missed."]}, "run_times": {"relaxation_and_ground_state": ["The learned potential PET-OMat, first guess at the structure, which DFT may not use (10 atoms): 15 s on 4 vCPUs (AMD EPYC).", "r²SCAN+U single point, 17 runs (10 atoms): from 10 s (162 k-points, light settings) to 60 s (98 k-points, spin-polarised, light settings) on 4 vCPUs (Intel Xeon), summing to 8.0 min.", "r²SCAN+U single point, 32 runs (spin-polarised): from 9 s (10 atoms, 150 k-points, light settings) to 6.6 min (40 atoms, 200 k-points) on 16 vCPUs, summing to 31 min.", "r²SCAN+U search for the lowest filling of the orbitals, 3 runs (spin-polarised, light settings): from 71 s (10 atoms, 3×3×3 k-mesh) to 4.4 min (40 atoms, 6 k-points) on 4 vCPUs (Intel Xeon), summing to 8.1 min.", "r²SCAN+U relaxation, 12 runs: from 17 s (10 atoms, 7×7×7 k-mesh, spin-polarised, 5 steps) to 20 min (40 atoms, 84 k-points, spin-polarised, 15 steps) on 16 vCPUs, summing to 76 min.", "r²SCAN+U single point with band energies, 2 runs (10 atoms, 9×9×9 k-mesh, spin-polarised): 35 s (bands at 22 k-points) and 86 s (bands at 870 k-points) on 16 vCPUs (Intel Xeon).", "Together these used 30 vCPU-hours."]}}